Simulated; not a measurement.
{"formula": "K2SnSb2Se6", "space_group": "P-3", "property": "Bader charges", "method": {"name": "r²SCAN+rVV10, with Bader's analysis of the density", "program": "our DFT code", "known_error": "In our tests on over 100 crystals, our DFT code's and VASP's mean charges of an element differed by 0.01 e in the median, and by about 0.3 e at most, in perchlorates, where our DFT code's match a calculation with all the electrons."}, "notes": ["A Bader charge is not an oxidation state: in a salt it's usually smaller, and in an alloy it also counts how the atoms share the space.", "Our own script averages the atoms' charges, and gives any maximum of the density on a bond between two like atoms of a non-metal or metalloid to those atoms.", "The values leave out spin–orbit coupling.", "The remaining notes are on the crystal's structure and ground state.", "Without spin–orbit coupling, a narrow gap in r²SCAN+rVV10 of a compound of Sb, Te, Hg or Tl can be too wide as well as too narrow."], "values": {"mean_charges_e": {"K": 0.82, "Sn": 1.41, "Sb": 0.92, "Se": -0.81}, "mean_basin_volumes_Å3": {"K": 22.1, "Sn": 16.9, "Sb": 25.6, "Se": 36.6}}, "structure": {"cell": {"a": 7.176, "c": 7.472}, "sites": [["K", "2d", "1/3", "2/3", 0.429], ["Sn", "1a", 0, 0, 0], ["Sb", "2d", "1/3", "2/3", 0.962], ["Se", "6g", 0.0807, 0.3283, 0.7748]], "relaxed_in": "r²SCAN+rVV10", "starting_structure": "a calculated one, made by putting other elements into a structure from the Materials Project or the Crystallography Open Database and relaxing it with the learned potential PET-OMat"}, "ground_state": {"method": "r²SCAN+rVV10", "program": "our DFT code", "energy_above_hull_meV_per_atom": 8, "magnetic_order": "none"}, "run_times": {"this_property": ["Our DFT code, r²SCAN+rVV10 single point with Bader charges (11 atoms, 135 k-points): 47 s on 4 vCPUs (Intel Xeon)."]}}